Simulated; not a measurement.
{"formula": "KSr4(BO3)3", "space_group": "Ama2", "property": "lattice thermal conductivity", "of": {"temperature_K": 600}, "method": {"name": "the phonons' Boltzmann equation with three-phonon, four-phonon and isotope scattering, and wave-like tunnelling between branches, on forces from r²SCAN", "program": "The DFT code, phono3py 4.13 and FourPhonon 1.3, with our own scripts for the force constants", "known_error": "In our tests near 300 K, some in PBEsol, crystals that were too anharmonic for this method or had imaginary modes came out at 0.3 to 4 times the measured value."}, "notes": ["An element's sites are numbered in the order in which the structure lists them.", "Wavevectors q are in the reciprocal axes of the conventional cell.", "The remaining notes are on the crystal's structure and ground state.", "The gap in r²SCAN is typically 20 to 30% too narrow, by our tests."], "caution": "Some of these results are doubtful; see the notes after them.", "structure": {"cell": {"a": 11.033, "b": 11.971, "c": 6.89}, "sites": [["K", "4b", 0.25, 0.0832, 0.0024], ["Sr", "4a", 0, 0, 0.4566], ["Sr", "4b", 0.25, 0.3544, 0.2362], ["Sr", "8c", 0.0298, 0.2851, 0.6031], ["B", "4a", 0, 0, 0.8867], ["B", "4b", 0.25, 0.1246, 0.43], ["B", "4b", 0.25, 0.3296, 0.8153], ["O", "4a", 0, 0, 0.0858], ["O", "4b", 0.25, 0.0454, 0.5723], ["O", "4b", 0.25, 0.3541, 0.6206], ["O", "8c", 0.0257, 0.4022, 0.2865], ["O", "8c", 0.1419, 0.1659, 0.3501], ["O", "8c", 0.1419, 0.3132, 0.916]], "relaxed_in": "r²SCAN", "starting_structure": "a measured one from the Crystallography Open Database"}, "values": {"conductivity_W_per_m_K": null}, "ground_state": {"method": "r²SCAN", "program": "dft", "energy_above_hull_meV_per_atom": 0, "magnetic_order": "none"}, "notes_on_the_results": {"notes": ["The conductivity isn't settled, since at 600 K the calculated widths of its phonons are on average 9.5% of their frequencies, and we trust this perturbation theory only up to 8%. Without four-phonon scattering, whose calculated rates are unsure once they are so high, the mean width would be 4.8%. The fitted force constants give no imaginary phonon.", "The solution itself came to 0.83 W/(m K), as a mean over directions. That and the figures below may be far off, and count as no values. In our tests, crystals that were too anharmonic mostly came out at 0.4 to 0.9 times their measured conductivities, but CuI at 4 times. The force constants were fitted to the forces in 70 randomly displaced supercells, with Born charges found by perturbation theory with r²SCAN.", "By direction, the solution came to 0.84 W/(m K) along a, 0.76 along b and 0.90 along c.", "The heat capacity is 2.72 MJ/(m³ K). In displacements as large as classical thermal motion's, the cubic forces are 21% of the harmonic ones. The strongest bonds set that figure, which says little of a loosely held atom. Over all the modes, most of which carry little heat, the phonons' widths are on average 9.5% of their frequencies, and would be 4.8% without four-phonon scattering. Four-phonon collisions make 36% of the scattering of those that carry the heat.", "Half of the heat is carried by phonons below 45 cm⁻¹, and nine tenths below 234, in a spectrum that reaches 1339 and whose widest gap runs from 920 to 1142. Half is carried by free paths of over 5.5 nm, in modes that hold 0.27% of the heat capacity. Half is carried by phonons that are faster than 2.8 km/s, and half by those that live longer than 1.8 ps. These medians follow whichever modes still carry the heat, so more scattering can raise them.", "By frequency, in steps of 100 cm⁻¹ from zero, the shares of the heat are 78, 11, 4, 2, 0 and 1%, with 4% above 600. By branch, counted from the lowest at each wavevector, the first 6 carry 27, 24, 12, 2, 7 and 1%, and the other 96 together 27%.", "These are the 8 modes with the largest shares of the heat on this mesh of 126 wavevectors, each with its number of equivalent wavevectors, its frequency, speed and lifetime, and their joint share: branch 3 at q = (0, 1/3, 0), ×2, 50 cm⁻¹, 5.0 km/s, 2.4 ps, 5.4%; branch 1 at q = (0, 1/3, 0), ×2, 27 cm⁻¹, 2.8 km/s, 7.6 ps, 5.4%; branch 1 at q = (1/3, 0, 0), ×2, 29 cm⁻¹, 2.8 km/s, 6.5 ps, 5.2%; branch 2 at q = (1/3, 0, 0), ×2, 31 cm⁻¹, 2.9 km/s, 5.5 ps, 5.0%; branch 3 at q = (0, 0, 1/7), ×2, 43 cm⁻¹, 5.8 km/s, 2.5 ps, 4.8%; branch 2 at q = (0, 0, 1/7), ×2, 23 cm⁻¹, 3.3 km/s, 7.0 ps, 4.4%; branch 2 at q = (0, 1/3, 0), ×2, 31 cm⁻¹, 3.2 km/s, 4.6 ps, 4.2%; branch 1 at q = (0, 0, 1/7), ×2, 21 cm⁻¹, 3.0 km/s, 7.0 ps, 3.7%. The modes nearest Γ also stand for the longer waves that the mesh misses, so their shares, and those of the lowest frequencies, depend on the mesh. The four-phonon rates are sampled at random, so the lifetime and share of a mode that is scattered mostly that way can be far off.", "It would be 26% higher without four-phonon scattering, 1% higher with one isotope of each element, and the same by relaxation times. Tunnelling between modes gives 62% of it, or 0.52 W/(m K), which is left out of the shares of the heat above. Our own correction for the longest sound waves, which phono3py's mesh samples poorly, gives 9% of the conductivity. In grains of 100 nm, whose walls scatter every phonon, it is 0.81 W/(m K), or 98% as much. That includes 0.52 W/(m K) of tunnelling, which was calculated again with the walls' scattering added to the modes' widths. Of the heat in those grains, tunnelling aside, half is carried below 49 cm⁻¹ and nine tenths below 257, and the lowest three branches carry 61%. With tunnelling, the conductivity within such a grain is 0.81 W/(m K) along a, 0.73 along b and 0.87 along c. Tunnelling isn't calculated again for the mean values without four-phonon scattering and with one isotope of each element, but is held at 0.52 W/(m K).", "By the fitted force constants, the lowest optical mode at Γ is 68 cm⁻¹, with 79% of its kinetic energy on Sr (42% on Sr3 and 36% on Sr1) and 19% on O; and the lowest mode of the waves that double the cell, at q = (1/2, 0, 0), is 42 cm⁻¹, with 62% of its kinetic energy on Sr (32% on Sr3 and 18% on Sr1), 22% on O and 11% on K. A mode can be low because its atoms are heavy, so these shares needn't show which atom is held most loosely.", "At 600 K its phonons are strongly damped. Heat then also shifts their frequencies, which is left out, and can change the value by a third or more.", "A separate calculation of its harmonic spectrum, by frozen waves, found no imaginary mode at its own wavevectors."]}, "run_times": {"this_property": ["Drawing of randomly displaced supercells: 3 s on 4 vCPUs (AMD EPYC).", "r²SCAN single point, 70 runs: from 6 s (102 atoms, 2 k-points) to 68 s (170 atoms, 6 k-points) on 16 vCPUs (AMD EPYC), summing to 21 min.", "r²SCAN single point, 4 runs (102 atoms, 1 k-point): 14 to 15 s each on 4 vCPUs (AMD EPYC), summing to 58 s.", "r²SCAN DFPT permittivity and Born charges with their ground state (34 atoms, 24 k-points, further k-points of its own for the field's response): 22 s on 16 vCPUs (AMD EPYC).", "phono3py and FourPhonon, phonon Boltzmann transport with three-phonon scattering and randomly sampled four-phonon processes, after a fit of force constants to given forces (34 atoms, 126 three-phonon q-points): 12 min on 16 vCPUs (AMD EPYC).", "Together these used 9.1 vCPU-hours."]}}